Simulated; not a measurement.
{"formula": "Ho5CoSb2", "space_group": "Pnma", "property": "magnetic ground state among collinear orders", "method": {"name": "r²SCAN+rVV10", "program": "our DFT code", "known_error": "On metals of V to Ni other than oxides and halides in our tests, it told rightly whether a magnet has a net moment or is an antiferromagnet in 82 of 96, made strong magnets' net moments 14% too large on average, and gave moments to 13 of 22 that have no magnetic order. Its competing phases and elements may have used any of our builds. Put on one zero, their energies agreed within 0.13 meV per atom in nine of ten, but about one magnetic run in fifty ended in another state."}, "notes": ["The moments are spins alone, and a site's is that within a sphere whose radius is about 0.4 of its atom's shortest bond.", "A label such as Ho3 counts that element's sites, in the structure's order.", "The polarisation is averaged over about 0.1 eV.", "Moments that are too large can reverse the polarisation's sign, as they do in iron.", "Ho is calculated as trivalent, with its 4f electrons held in the core, so their moment and levels are left out. Its PAW file is pslibrary's, regenerated with an added f projector that was set by agreement with VASP.", "In our tests, without rVV10, r²SCAN made most magnetic metals' net moments too large, a few by over half. A weak moment can be several times too large, and even a large one may not be real."], "caution": "Some of these results are doubtful; see the notes after them.", "values": {"magnetic_order_without_4f_moments": "ferromagnetic", "kind_of_order_is_decided_in_this_method": false, "net_moment_without_4f_moments_μB_per_formula_unit": 0.2, "magnetisation_without_4f_moments_T": 0.012, "site_moments_without_4f_moments_μB": {"Ho3": -0.04, "Ho4": -0.04, "Co": 0.56}, "spin_polarisation_at_fermi_level_percent_without_4f_moments": 32, "list_of_orders": [{"order": "parallel spins", "energy_meV_per_magnetic_atom": 0}, {"order": "spins opposed in all of the Co–Co pairs at 4.46 Å and all at 6.66 Å", "energy_meV_per_magnetic_atom": 3.5}, {"order": "spins opposed in all of the Co–Co pairs at 4.46 Å and half at 6.66 Å", "energy_meV_per_magnetic_atom": 5.0}, {"order": "spins opposed in none of the Co–Co pairs at 4.46 Å and half at 6.66 Å", "energy_meV_per_magnetic_atom": 5.0}]}, "structure": {"cell": {"a": 12.01, "b": 8.67, "c": 7.78}, "sites": [["Ho", "4c", 0.002, 0.25, 0.0484], ["Ho", "4c", 0.1935, 0.25, 0.6244], ["Ho", "4c", 0.2965, 0.25, 0.1555], ["Ho", "8d", 0.065, 0.5358, 0.3224], ["Co", "4c", 0.01, 0.25, 0.4345], ["Sb", "8d", 0.1726, 0.0078, 0.9306]], "relaxed_in": "r²SCAN+rVV10", "starting_structure": "a calculated one from the Materials Project"}, "ground_state": {"method": "r²SCAN+rVV10", "program": "our DFT code", "energy_above_hull_meV_per_atom": 0}, "notes_on_the_results": {"notes": ["By their coarse meshes of k-points, the list's energies can be several meV off.", "The magnetic order is undecided, since the lowest states are too close to rank with confidence. The values are for one of them.", "This is the lowest state found from ten collinear starts. The list's distances and energies, per Co, are from rougher runs with fewer k-points, on the structure relaxed from parallel spins. With the two compared states relaxed and with the full k-points, the best other state lies 3.0 meV per Co higher. The list leaves out further states, from +5.1 up.", "A further run with spin–orbit coupling didn't finish."]}}